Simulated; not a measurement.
{"formula": "CrV2Cl6", "space_group": "P-1", "property": "refractive index and optical absorption", "method": {"name": "r²SCAN+U+rVV10 by independent particles, moved to HSE06's gap, without excitons, local fields, phonons or spin–orbit coupling", "program": "dft", "known_error": "We have no test on magnets, and in our tests on 54 other crystals with direct gaps over 1.2 eV, it missed the refractive index measured below the gap by 3% on average."}, "notes": ["The onsets share the error of HSE06's gap. In our tests on 44 magnetic insulators of 3d metals, HSE06 missed the measured gap, mostly an edge of absorption, by 0.7 eV on average, and was usually too wide.", "The remaining notes are on the crystal's structure and ground state.", "In our tests on five chlorides and bromides, the gap in r²SCAN with a U was up to 1.5 eV too narrow.", "r²SCAN+U+rVV10 can choose the wrong magnetic order, or give one to a crystal that really has none.", "With a U, an order of the d orbitals can distort a crystal far more than it really does."], "caution": "Some of these results are doubtful; see the notes after them.", "structure": {"cell": {"a": 3.603, "b": 6.855, "c": 8.444, "alpha": 75.92, "beta": 89.43, "gamma": 76.71}, "sites": [["Cr", "1a", 0, 0, 0], ["V", "2i", 0.3081, 0.3364, 0.6679], ["Cl", "2i", 0.0718, 0.9309, 0.3004], ["Cl", "2i", 0.3083, 0.3967, 0.3646], ["Cl", "2i", 0.3165, 0.2755, 0.9692]], "relaxed_in": "r²SCAN+U+rVV10 (U = 1 eV on Cr and 1 eV on V)", "starting_structure": "a calculated one from the Alexandria database"}, "values": {"refractive_index_at_long_wavelengths": 1.84, "electronic_permittivity": 3.39, "refractive_index_at_589_nm": 1.88, "refractive_index_at_589_nm_by_polarisation": {"at 37° from b": 1.81, "at 11° from a": 1.9, "at 43° from c": 1.91}, "birefringence_at_long_wavelengths": 0.089, "birefringence_at_589_nm": 0.102, "abbe_number": 33, "onset_of_direct_absorption_at_1_per_μm_eV": 3.23, "onset_above_band_gap_eV": 0.06, "onset_of_direct_absorption_at_10_per_μm_eV": 5.87, "direct_absorption_at_589_nm_per_μm": 0, "efficiency_of_an_ideal_solar_cell_0.5_μm_thick_by_direct_absorption_percent": 1.9}, "ground_state": {"method": "r²SCAN+U+rVV10", "program": "dft", "energy_above_hull_meV_per_atom": 6, "magnetic_order": "antiferromagnetic"}, "notes_on_the_results": {"notes": ["Every transition is moved up by 1.64 eV, which makes the least direct gap 3.23 eV, as in HSE06. The band gap in HSE06 is 3.17 eV, and without phonons nothing is absorbed between the two.", "The transition across r²SCAN+U+rVV10's least direct gap is weak: its Kane energy 2|p|²/m is 0.01 eV, as a mean over polarisations. No transition at that point up to 3.0 eV higher has a mean Kane energy of 1 eV.", "Some polarisation reaches 1 per μm at 3.23 eV, and each has done so by 5.03 eV. But they don't all reach it at once until 5.19 eV.", "Up to 10 eV, the mean ε₂, smoothed by 0.1 eV, has peaks of 0.55 at 3.7 eV, 1.4 at 6.4 eV and 5.2 at 9.0 eV.", "Sunlight (AM1.5G) offers 1.1 mA/cm² above the band gap of 3.17 eV, of which a film 500 nm thick on a mirror, with no reflection at its front, absorbs 0.7 by direct transitions. With only the radiative loss of a perfect absorber with that gap, a film's efficiency would be 1.9%. That is as uncertain as the absorption near the edge.", "The shift exceeds the gap that it corrects, so the strength of the absorption near the edge is uncertain. Where that absorption is strong, the index is uncertain too, even at long wavelengths. In a magnet one shift for all transitions is crude, and those within an ion's own shell, which colour many such crystals, are missing. Local fields would lower the index and the absorption most for light polarised perpendicular to its layers. In our tests on four layered semiconductors, that index less the one within the layers was 0.2 to 0.6 too high, so a large birefringence may be half the real one, and a small one many times too small or of the wrong sign.", "The remaining notes are on the crystal's structure and ground state.", "The crystal's relaxation began in space group C2/m with 9 atoms in the primitive cell, and didn't keep that symmetry."]}, "run_times": {"this_property": ["HSE06 single point with band energies (18 atoms, 18 k-points, bands at 8 k-points, spin-polarised): 61 s on 16 vCPUs (Intel Xeon).", "r²SCAN+U+rVV10 single point with independent-particle optics (18 atoms, 144 k-points, 186 bands, k·p interpolation between the k-points, spin-polarised): 5.0 min on 16 vCPUs (Intel Xeon).", "r²SCAN+U+rVV10 single point with independent-particle optics (18 atoms, 144 k-points, 1 k-point for the optics, 60 empty bands, spin-polarised): 77 s on 16 vCPUs (Intel Xeon).", "Together these used 1.9 vCPU-hours."]}}